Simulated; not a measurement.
{"formula": "Ag5BiSe6", "space_group": "C2/m", "property": "relaxed structure and formation energy", "method": {"name": "r²SCAN", "program": "dft", "known_error": "On compounds other than oxides and halides in our tests, it missed measured formation enthalpies by 0.06 eV per atom and volumes by 1.6% on average. Its competing phases and elements may have used any of our builds. Put on one zero, their energies agreed within 0.13 meV per atom in nine of ten, but about one magnetic run in fifty ended in another state."}, "notes": ["A learned potential took the relaxation's first steps, and DFT finished it. No distortion of lower symmetry was looked for, except any that an order of spins or orbitals brings, so the crystal may be unstable against one.", "The values with spin–orbit coupling rest on a further run, with no atom moved. All the others leave it out. In our tests on four compounds of Pb, formation energies lay 0.12 eV per atom below measured enthalpies on average without the coupling, and 0.03 below with it.", "The hull is built from a list of measured and predicted phases of these elements, in the same method. Most of those were relaxed by a learned potential and then loosely by DFT, which in a few left the potential's cell as it was.", "In our tests the cohesive energies of 22 transition metals missed by 0.4 eV per atom on average, and a compound carries its elements' errors in proportion.", "Without spin–orbit coupling, which lowers free atoms of Tl, Pb, Bi and Po, the cohesive energy is too high.", "The states at the Fermi level are averaged over about 0.1 eV.", "A label such as Ag1 counts that element's sites, in the structure's order.", "The formation energy is relative to fcc Ag, rhombohedral Bi and trigonal Se.", "Our list of phases has no other structure of this formula, so none was compared."], "values": {"formation_energy_eV_per_atom": -0.136, "energy_above_hull_meV_per_atom": 45, "cohesive_energy_eV_per_atom": 2.79, "band_gap_eV": 0.0, "states_at_fermi_level_per_eV_per_atom": 0.43, "unenhanced_sommerfeld_coefficient_mJ_per_K2_per_mol_of_atoms": 1.02, "density_g_per_cm3": 7.44, "volume_Å3_per_atom": 22.75, "magnetic_order": "none", "formation_energy_with_spin_orbit_eV_per_atom": -0.116, "band_gap_with_spin_orbit_eV": 0.0, "states_at_fermi_level_with_spin_orbit_per_eV_per_atom": 0.43, "dimensions_of_bonding": 3, "is_polar": false, "nearest_neighbours_Å": {"Ag–Se": 2.61, "Bi–Se": 2.9}, "neighbours": {"Ag1": "6 Se (4 at 2.64 and 2 at 3.08 Å) [AgSe₆ octahedron, uneven bonds, angles 85 to 95°]", "Ag2": "6 Se (2 at 2.61, 2 at 2.65 and 2 at 3.36 Å) [AgSe₆ octahedron, uneven bonds, angles 85 to 95°]", "Ag3": "6 Se (2 at 2.62, 2 at 2.88 and 2 at 2.96 Å) [AgSe₆ octahedron, uneven bonds, angles 84 to 97°]", "Bi": "6 Se (2 at 2.90 and 4 at 2.93 Å) [BiSe₆ octahedron, angles 83 to 97°]", "Se1": "5 Ag (2 at 2.61, 2 at 2.88 and 1 at 3.08 Å) and 1 Bi at 2.90 Å", "Se2": "5 Ag (4 at 2.62 to 2.96 and 1 at 3.36 Å) and 1 Bi at 2.93 Å"}, "shortest_distances_of_other_pairs_Å": {"Ag–Ag": 3.81, "Ag–Bi": 3.92}, "lowest_mixture_of_other_formulas": [{"formula": "AgSe2", "space_group": "Pnnm", "share_of_atoms": 0.333, "formation_energy_eV_per_atom": -0.088, "structure_is_by_analogy": true}, {"formula": "Ag2Se", "space_group": "P2_12_12_1", "share_of_atoms": 0.333, "formation_energy_eV_per_atom": -0.132, "structure_is_from": "the Materials Project"}, {"formula": "AgBiSe2", "space_group": "R-3m", "share_of_atoms": 0.333, "formation_energy_eV_per_atom": -0.322, "structure_is_from": "the Materials Project"}], "energy_above_that_mixture_meV_per_atom": 45}, "structure": {"cell": {"a": 7.2, "b": 11.656, "c": 7.088, "beta": 113.4}, "sites": [["Ag", "2a", 0, 0, 0], ["Ag", "4g", 0, 0.3346, 0], ["Ag", "4h", 0, 0.1634, 0.5], ["Bi", "2d", 0, 0.5, 0.5], ["Se", "4i", 0.2829, 0, 0.768], ["Se", "8j", 0.1937, 0.1666, 0.2549]], "relaxed_in": "r²SCAN", "before_relaxation": {"source": "a calculated one from the Alexandria database", "space_group": "C2/m", "cell": {"a": 7.361, "b": 11.769, "c": 7.186, "beta": 114.53}, "sites": [["Ag", "2a", 0, 0, 0], ["Ag", "4g", 0, 0.3335, 0], ["Ag", "4h", 0, 0.1631, 0.5], ["Bi", "2d", 0, 0.5, 0.5], ["Se", "4i", 0.2897, 0, 0.7676], ["Se", "8j", 0.1872, 0.1659, 0.2583]]}}, "notes_on_the_results": {"notes": ["Through their 6 Se, Ag1 and Ag2 each share edges with 10 Ag and 2 Bi, and corners with 4 Ag (Ag–Se–Ag 164 to 173°) and 2 Bi. Through its 6 Se, Ag3 shares edges with 9 Ag and 3 Bi, and corners with 6 Ag (Ag–Se–Ag 164 to 173°). Through its 6 Se, Bi shares edges with 12 Ag, and corners with 6 Ag.", "No lower state came from starting with parallel or opposed spins."]}, "run_times": {"relaxation_and_ground_state": ["The learned potential PET-MAD, first guess at the structure, which DFT may not use (12 atoms): 17 s on 4 vCPUs (AMD EPYC).", "r²SCAN single point, 2 runs (12 atoms): 11 s (5×5×5 k-mesh, light settings) and 62 s (32 k-points, spin-polarised) on 4 vCPUs.", "r²SCAN single point, 9 runs (12 atoms): from 8 s (5×5×5 k-mesh, spin-polarised, light settings) to 50 s (360 k-points) on 16 vCPUs, summing to 2.5 min.", "r²SCAN relaxation, 2 runs (12 atoms): 22 s (150 k-points, 8 steps) and 36 s (360 k-points, 6 steps) on 16 vCPUs (AMD EPYC).", "r²SCAN single point with band energies (12 atoms, 180 k-points, bands at 260 k-points): 26 s on 16 vCPUs (Intel Xeon).", "r²SCAN single point with density of states (12 atoms, 64 k-points, 512-point k-mesh for the density of states): 11 s on 16 vCPUs (AMD EPYC).", "r²SCAN+SOC single point with density of states (12 atoms, 64 k-points, 512-point k-mesh for the density of states): 56 s on 16 vCPUs (Intel Xeon).", "Together these used 87 vCPU-minutes."]}}